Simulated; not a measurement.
{"formula": "ZnSnP14", "space_group": "Pnma", "property": "self-trapping of a carrier as a small polaron", "of": {"carrier": "electron"}, "method": {"name": "r²SCAN supercell at one k-point, searched from several distortions in PBEsol, with the carrier's self-interaction avoided by taking its energy from an orbital of the distorted, neutral cell and its forces from a run with a twentieth of it", "program": "VASP 6.6.1, with our DFT code for the permittivities", "known_error": "In 34 cases in oxides and halides, of which only three were free holes, it agreed with measurement on whether a carrier traps itself."}, "notes": ["A starting distortion around a single atom was calculated for Sn, and for no other element.", "Only a few of the crystal's bonds and sites were distorted, so a trap elsewhere isn't ruled out.", "The values leave out spin–orbit coupling.", "The remaining notes are on the crystal's structure and ground state.", "The gap in r²SCAN is typically 20 to 30% too narrow, by our tests."], "structure": {"cell": {"a": 12.928, "b": 9.809, "c": 10.717}, "sites": [["Zn", "4c", 0.1728, 0.25, -0.0061], ["Sn", "4c", 0.3252, 0.25, 0.5936], ["P", "4c", 0.0262, 0.25, 0.8453], ["P", "4c", 0.0951, 0.25, 0.3946], ["P", "4c", 0.3168, 0.25, 0.8468], ["P", "4c", 0.4516, 0.25, 0.2228], ["P", "8d", 0.0239, 0.5776, 0.8521], ["P", "8d", 0.0573, 0.0825, 0.7135], ["P", "8d", 0.0874, 0.5773, 0.4101], ["P", "8d", 0.1434, 0.0523, 0.1242], ["P", "8d", 0.1869, 0.0785, 0.3204]], "relaxed_in": "r²SCAN", "starting_structure": "a calculated one from the Materials Project"}, "values": {"trapping_energy_eV": 0.0}, "ground_state": {"method": "r²SCAN", "program": "our DFT code", "energy_above_hull_meV_per_atom": 0, "magnetic_order": "none"}, "notes_on_the_results": {"notes": ["The supercell has 64 atoms, and its images lie 9.8 Å apart. In that cell, at one mean-value k-point, away from Γ, VASP relaxed four starting distortions with PBEsol, in which none bound the electron, and then the likeliest of them with r²SCAN. In r²SCAN, at that k-point, the undistorted cell's lowest empty orbital is 86% on P, 8% on Sn and 6% on Zn, counting only what lies within spheres about the atoms, which would miss much of it if it is s-like.", "No self-trapped electron was found. From the likeliest starting structure it spread too far to count as localised in both functionals, even when the forces that it exerts on the atoms were artificially increased. So the trapping energy is given as 0. A large polaron, wider than the cell, isn't ruled out."]}, "run_times": {"this_property": ["Our DFT code, r²SCAN single point (64 atoms, 8 k-points): 13 s on 16 vCPUs (AMD EPYC).", "Our DFT code, r²SCAN DFPT Γ-point phonons, permittivity and Born charges with their ground state (64 atoms, 24 k-points, further k-points of its own for the field's response): 15 min on 16 vCPUs (AMD EPYC).", "Our DFT code, r²SCAN DFPT Γ-point phonons with their ground state (64 atoms, 72 k-points): 50 min on 16 vCPUs (AMD EPYC).", "pydefect, finite-size charge corrections: 4 s on 4 vCPUs (AMD EPYC)."]}}